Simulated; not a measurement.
{"formula": "Li3BO3", "space_group": "P2_1/c", "property": "point defect", "of": {"defect": "interstitial H"}, "method": {"name": "DD-RSH-CAM supercell at one k-point, with the atoms held where r²SCAN left them after a search in PBEsol, and corrected for its size", "program": "VASP 6.6.1, with our DFT code for the band gap and the permittivities, and pydefect 0.10.1 for the correction", "known_error": "Hydrogen's levels were 0.13 eV from measured ones on average in eight semiconductors, though in wide gaps it came out deep where a shallow state is also seen."}, "notes": ["Charges from +1 to −1 were calculated, in a supercell of 112 atoms whose images lie 9.5 Å apart. There, at one mean-value k-point, away from Γ, VASP relaxed eleven defect structures with PBEsol, and then, with r²SCAN, the best at each charge that the defect held. A relaxation stops, often at its first step in the second functional, once it is predicted to gain under 4 meV more in the first or 8 meV in the second, and that gain is counted. One that runs out of steps may have up to 50 meV left. The size correction (after Kumagai and Oba) uses a static permittivity of 5.3 to 8.5 by axis.", "Only its likeliest places were calculated, so a lower one may have been missed. Only the nearest neighbours are listed, so longer bonds may be left out.", "In our tests on nine oxides of Zn, Cd or main-group metals, DD-RSH-CAM's gap was always wider than the measured one, by 0.7 eV on average. So this gap may be too wide, and levels may lie nearer one edge or both than is given.", "The remaining notes are on the crystal's structure and ground state.", "The gap in r²SCAN is typically 20 to 30% too narrow, by our tests."], "values": {"host_band_gap_eV": 10.01, "stable_charges": [1, -1], "transition_levels": [{"charges": "+1/-1", "above_valence_band_eV": 5.99, "below_conduction_band_eV": 4.02}]}, "structure": {"cell": {"a": 3.24, "b": 9.143, "c": 8.272, "beta": 101}, "sites": [["Li", "4e", 0.0087, 0.2324, 0.4826], ["Li", "4e", 0.2239, 0.0231, 0.8879], ["Li", "4e", 0.4076, 0.5729, 0.8671], ["B", "4e", 0.302, 0.1861, 0.2458], ["O", "4e", 0.1363, 0.1736, 0.7215], ["O", "4e", 0.2725, 0.0935, 0.1118], ["O", "4e", 0.4728, 0.1375, 0.4015]], "relaxed_in": "r²SCAN", "starting_structure": "a measured one from the Crystallography Open Database"}, "ground_state": {"method": "r²SCAN", "program": "our DFT code", "energy_above_hull_meV_per_atom": 0, "magnetic_order": "none"}, "notes_on_the_results": {"notes": ["VASP then ran DD-RSH-CAM on three of the defect's structures and on the perfect cell, with the atoms held. Those are the states that were stable in r²SCAN or might become so, and the hybrid hasn't tested any other charge. The valence-band top is the perfect cell's highest level, moved by r²SCAN's step from its k-point to the true top, and the gap of 10.0 eV is DD-RSH-CAM's by our DFT code. DD-RSH-CAM's share of exact exchange falls from 100% at short range to 39% at long range, which is the inverse of the crystal's electronic permittivity, and is half way between at 0.3 Å.", "As the Fermi level rises through the gap, the defect's charge goes from +1 to −1. (+1/−1) lies 5.99 eV above the valence-band top and 4.02 eV below the conduction-band bottom. It takes more than one electron at once (negative U), and there the charge 0 lies 1.30 eV higher.", "Counting from the valence-band top, the study from r²SCAN's energies, in HSE06's gap of 7.3 eV, has (+1/−1) at 3.98 eV. That puts (+1/−1) 3.29 eV below HSE06's conduction-band bottom.", "At a charge of +1, it has 1 O at 1.09 Å. At a charge of −1, it has 1 B at 1.26 Å and 1 Li at 1.92 Å."]}, "run_times": {"this_property": ["Our DFT code, r²SCAN DFPT permittivity and Born charges with their ground state (28 atoms, 48 k-points, further k-points of its own for the field's response): 13 s on 16 vCPUs (AMD EPYC).", "Our DFT code, RPA@r²SCAN dielectric matrix at one q-point with its ground state (28 atoms, 3 k-points, 1,003 empty bands, 150 eV screening cutoff): 17 s on 16 vCPUs (AMD EPYC).", "Our DFT code, DD-RSH-CAM single point (28 atoms, 20 k-points): 40 s on 16 vCPUs (AMD EPYC).", "Our DFT code, r²SCAN single point (28 atoms, 48 k-points): 10 s on 4 vCPUs (AMD EPYC).", "Our DFT code, HSE06 single point (28 atoms, 20 k-points): 38 s on 16 vCPUs (AMD EPYC).", "Our DFT code, r²SCAN single point with band energies (28 atoms, 108 k-points, bands at 4 k-points): 7 s on 16 vCPUs (AMD EPYC).", "Our DFT code, r²SCAN DFPT Γ-point phonons, permittivity and Born charges with their ground state (28 atoms, 48 k-points, further k-points of its own for the field's response): 37 s on 16 vCPUs (AMD EPYC).", "pydefect, finite-size charge corrections, 13 runs: 2 to 3 s each on 4 vCPUs, summing to 29 s.", "Its runs, timed or not, include those on the perfect crystal, and the semilocal search for the defect's structures."]}}